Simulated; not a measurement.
{"formula": "LaCoRhSn2", "space_group": "P4/nmm", "property": "plasma frequency and Fermi velocity", "method": {"name": "r²SCAN", "program": "The DFT code and BoltzTraP2 26.3.1", "known_error": "In our tests on 28 metals, its plasma frequencies missed the measured ones by 13% in the median and were mostly too high, most of all in the magnets Fe and FeSn, at 1.7 and 2.6 times the measured."}, "notes": ["BoltzTraP2 interpolated the bands from 600 irreducible k-points. The sums over the Fermi surface are at 300 K, without spin–orbit coupling, averaged over magnetic domains. The plasma frequency is Drude's, unscreened. All electrons are taken to have one mean free path λ, which isn't calculated. Correlations that make electrons heavier are left out.", "These are the figures of the magnetic order that is given, and can change much with that order.", "The remaining notes are on the crystal's structure and ground state.", "r²SCAN puts the magnetic metals Cr, Fe and Co too low in energy beside many of their compounds, so one that has been made can seem unstable, most of all where that element is among its competing phases.", "r²SCAN can give a metal moments that are too large, or that the real one lacks, and can choose the wrong order."], "caution": "The crystal's structure or ground state is in some doubt; see the notes after the results.", "structure": {"origin_choice": 2, "cell": {"a": 4.46, "c": 10.595}, "sites": [["La", "2c", 0.25, 0.25, 0.2539], ["Co", "2c", 0.25, 0.25, 0.6303], ["Rh", "2a", 0.75, 0.25, 0], ["Sn", "2b", 0.75, 0.25, 0.5], ["Sn", "2c", 0.25, 0.25, 0.8683]], "relaxed_in": "r²SCAN", "starting_structure": "a calculated one from the Open Quantum Materials Database"}, "values": {"plasma_frequency_eV": 2.5, "rms_fermi_velocity_1e5_m_per_s": 3.19, "resistivity_times_mean_free_path_1e-16_ohm_m2": 26.3, "lowest_plasma_frequency_eV": 1.5, "highest_plasma_frequency_eV": 2.88, "resistivity_times_mean_free_path_along_best_axis_1e-16_ohm_m2": 20.0, "resistivity_times_mean_free_path_along_worst_axis_1e-16_ohm_m2": 71.7}, "ground_state": {"method": "r²SCAN", "program": "dft", "energy_above_hull_meV_per_atom": 124, "magnetic_order": "antiferromagnetic"}, "notes_on_the_results": {"notes": ["The plasma frequency is 2.88 eV in the ab plane and 1.50 along c, with a root mean square of 2.50. On their own k-mesh, these sums have 0.50 states per eV and atom at the Fermi level.", "The resistivity times λ is 20.0 × 10⁻¹⁶ Ω m² in the ab plane and 71.7 along c, with a harmonic mean of 26.3.", "The remaining notes are on the crystal's structure and ground state.", "In its magnetic order, a distortion strains the crystal by up to 0.5%, which is averaged out in the structure that is given."]}, "run_times": {"this_property": ["r²SCAN single point with band energies, 8 runs (20 atoms, 216 k-points, spin-polarised): from 60 s (bands at 48 k-points) to 3.5 min (bands at 320 k-points) on 16 vCPUs (AMD EPYC), summing to 19 min.", "BoltzTraP2, band interpolation and Boltzmann transport, 4 runs (20 atoms): from 3 s (22 bands, 48 irreducible k-points) to 6 s (20 bands, 600 irreducible k-points) on 4 vCPUs (Intel Xeon), summing to 17 s.", "Together these used 5.1 vCPU-hours."]}}